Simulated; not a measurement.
{"formula": "MgSnO3", "space_group": "R3c", "property": "orbital make-up of the electronic states", "method": {"name": "r²SCAN, with Löwdin's projections of the states", "program": "our DFT code", "known_error": "In our tests on 61 crystals, our DFT code and VASP agreed within 0.05 eV on a centre and 1 point on a share nine times in ten, but another choice of orbitals often changes a share by 10 to 60% of itself, and typically moves a centre by 0.1 eV, or by 0.3 for an early metal's d and 0.7 for a metal's p."}, "notes": ["Our DFT code projects the states on free atoms' orbitals, made orthogonal by Löwdin's method, and our own script averages over energy, so counts and shares are approximate.", "A shell's centre is the mean energy of the middle 80% of its filled states, over all its element's atoms, and its marks are the means around their 10% and 90% points. Its count includes its share of the bonds, so a formally empty shell has one too.", "What a shell has below the lowest energy that is counted, as in the 2s bands of N, O and F, is left out, so its count can be short.", "Energies are from the valence-band top, and states are counted down to −12 eV, or −17 for Sn 5s. A shell may have gaps between its marks, so its centre is a mean and needn't be a level. Weight in a distant band can pull a mark far out, and the centre too.", "The shares of the highest filled and the lowest empty state are means over any states that are degenerate with them. Those within 0.3 eV can differ, since a flatter band nearby can outweigh that state.", "These states are calculated without spin–orbit coupling, which would split Sn 5p.", "The remaining notes are on the crystal's structure and ground state.", "The gap in r²SCAN is typically 20 to 30% too narrow, by our tests."], "caution": "Some of these results are doubtful; see the notes after them.", "values": {"filled_shells": {"Sn 5s": {"electrons_per_atom": 0.7, "centre_eV": -6.0, "lower_mark_eV": -8.5, "upper_mark_eV": -3.5}, "Sn 5p": {"electrons_per_atom": 0.9, "centre_eV": -3.35, "lower_mark_eV": -5.0, "upper_mark_eV": -1.6}, "O 2p": {"electrons_per_atom": 5.2, "centre_eV": -1.72, "lower_mark_eV": -4.5, "upper_mark_eV": -0.3}}, "shares_within_0.3_eV_of_the_valence_band_top_percent": {"O 2p": 97, "the rest": 2}, "shares_within_0.3_eV_of_the_conduction_band_bottom_percent": {"Sn 5s": 37, "O 2p": 21, "Sn 5p": 1, "the rest": 41}, "shares_of_the_highest_filled_state_percent": {"O 2p": 98, "the rest": 2}, "shares_of_the_lowest_empty_state_percent": {"Sn 5s": 37, "O 2p": 18, "the rest": 45}}, "structure": {"cell": {"a": 5.239, "c": 14.04}, "sites": [["Mg", "6a", 0, 0, 0], ["Sn", "6a", 0, 0, 0.209], ["O", "18b", 0.0355, 0.3634, 0.2741]], "relaxed_in": "r²SCAN", "starting_structure": "a calculated one from the Alexandria database"}, "ground_state": {"method": "r²SCAN", "program": "our DFT code", "energy_above_hull_meV_per_atom": 6, "magnetic_order": "none"}, "notes_on_the_results": {"notes": ["The rest of the states lies in shells that aren't named, such as most elements' outer s, or in no orbital, as between the atoms. At the conduction-band bottom it is so large that the named shells are a poor description. Most metals' empty p shells aren't projected on, so their neighbours' counts and shares take in part of that weight."]}, "run_times": {"this_property": ["Our DFT code, r²SCAN single point with density of states (10 atoms, 6×6×6 k-mesh, 13×13×13 k-mesh for the density of states): 18 s on 16 vCPUs (AMD EPYC)."]}}